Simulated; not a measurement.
{"material": "amorphous SiO₂/largely crystalline HfO₂ with an oxide layer of 50% Al and 50% Ge", "family": "dipole layers between amorphous silica and largely crystalline hafnia", "design": {"dopant": "Ge", "codopant": "Al", "share": 50}, "added_cations_1e14_per_cm2": {"Al": 3.63, "Ge": 3.63}, "method": "Learned potentials made this structure. NEP89 quenched the two films, and PET-MAD relaxed them, and then, with every mass set to 25 u, melted the middle of the stack at 5000 K, held it at 3200 K for 4.5 ps, cooled it to 1400 K in 9 ps and then to 100 K, and relaxed it. r²SCAN at 500 eV (PAW, Γ point, dipole correction) then relaxed it for up to 12 steps, towards 0.12 eV/Å. Atoms tagged 0 stayed where the potentials put them, and those tagged 2 moved as one body. The undoped stacks' and crystalline oxides' values were calculated beforehand in the DFT code, with the same PAW files. A threshold shift is the vacuum step of a blank, which is the same stack with a layer of HfO₂, less this stack's.", "check_against_measurements": "This method missed its check: for six elements, differences between mean shifts were 0.32 V off, where 0.25 was allowed and predicting no change gives 0.44. That supports a large change's direction, and not its size. The other quantities are unchecked. Measured with Al alone, in other stacks: +40 mV for each 10¹⁴/cm² (Suarez-Segovia et al., IEEE Electron Device Letters), and +0.12 V for 0.56 nm of its oxide (Zheng et al., IEEE Transactions on Electron Devices, 2022). No measured shift was compared for Ge.", "limits": "There is no silicon channel, gate metal or fixed charge, and the layer was put at the interface by hand. The potentials have no explicit long-range electrostatics. PET-MAD's energies favour large dipoles more than r²SCAN's do, so it probably exaggerates differences between layers. The slab's free faces can set its gap. The melt's height is fixed by an assumed volume for each oxide, which the added thickness mostly repeats.", "note": "This is one small glass. Its step scatters from glass to glass by 0.6 to 1.2 V, depending on the layer, so only the mean of many is a prediction. A state's shares are as the DFT code divides it among the atoms, and another division would give other shares.", "zero_of_the_shifts": "The blank only adds HfO₂ to HfO₂, which should shift nothing, yet its vacuum step lies 0.26 ± 0.05 V from that of the stack with no layer, for an unknown cause. So the zero of these shifts is unsure by about that much, and those from the blank were mostly more negative than the measured ones.", "threshold_shift_of_all_cells_V": {"mean": 0.237, "standard_error": 0.084, "cells": 124, "mean_from_the_stack_with_no_layer": 0.502}, "r2SCAN": {"vacuum_step_hafnia_less_silica_eV": -1.75, "slab_gap_eV": 4.43, "highest_filled_state_shares": {"O": 0.95, "Si": 0.0, "Hf": 0.04, "Al": 0.01, "Ge": 0.0}, "lowest_empty_state_shares": {"O": 0.39, "Si": 0.0, "Hf": 0.6, "Al": 0.0, "Ge": 0.0}, "threshold_shift_V": 0.257, "largest_force_left_eV_per_angstrom": 0.105, "dopants": {"Al": {"effective_coordination_number": 4.17, "oxygen_bond_angstrom": 1.792, "share_of_its_oxygens_on_Si": 0.0, "share_of_its_oxygens_on_Hf": 0.69}, "Ge": {"effective_coordination_number": 3.96, "oxygen_bond_angstrom": 1.756, "share_of_its_oxygens_on_Si": 0.14, "share_of_its_oxygens_on_Hf": 0.36}}, "Si_O_Si_bridges": 47, "oxygens_on_one_Si": 2, "O_O_bonds": 0}, "HSE06_on_that_structure": {"vacuum_step_hafnia_less_silica_eV": -1.838, "slab_gap_eV": 5.507}, "structure_from_the_learned_potentials": {"cell_angstrom": [10.5, 10.5, 29.0], "elements": "O Si Si O O Si Si O O Si O O Si O O O O O Si O O O O O O O O O Si O O Si O O O Si Si O O O Si O O O Si O O Si O O Si Si Si O Si O O O O Si O O Si Si Si O Si Si O O O O Hf Hf O Hf Hf O O O Hf Hf O O O O O O O O O O Hf O O O Hf Hf Hf O O O O O O Hf O Hf O O O O O O O O O Hf Hf Hf O O O Hf O O O Hf O O Hf Hf Hf O O Hf O O Hf O O Hf O Hf Al O Ge O O O O Ge O O O Ge O O O O Al O Al Ge O Al", "tags": "1000101111101001001100001010101011101111000010000101110001101010001001101211121122121222121222211212211122211212112222212111111212112122221111221111111111111111111111", "positions_angstrom": [[10.2, 0.116, 10.023], [2.773, 7.508, 6.194], [5.548, 6.995, 6.998], [3.584, 1.217, 7.939], [2.268, 1.571, 10.2], [3.217, 6.475, 8.704], [9.373, 5.49, 10.543], [5.107, 3.828, 13.044], [3.941, 10.047, 10.07], [4.248, 9.952, 11.683], [8.323, 2.502, 9.306], [2.497, 7.604, 7.793], [2.171, 1.645, 11.827], [8.548, 8.969, 6.036], [0.393, 4.509, 6.772], [10.301, 9.254, 12.267], [6.854, 7.806, 7.51], [10.115, 5.268, 9.135], [3.622, 1.029, 9.491], [4.109, 8.389, 12.123], [9.142, 8.653, 8.606], [6.147, 5.694, 6.236], [2.276, 0.732, 5.806], [8.913, 0.657, 7.573], [2.679, 3.115, 12.298], [10.33, 0.14, 5.428], [0.621, 1.311, 12.219], [8.212, 4.478, 7.479], [10.037, 0.244, 11.645], [4.796, 1.503, 5.656], [7.825, 5.34, 10.034], [2.027, 4.667, 6.726], [3.03, 6.822, 10.25], [7.432, 8.561, 11.926], [4.855, 1.966, 9.875], [0.05, 9.358, 9.026], [5.292, 3.494, 9.685], [6.68, 1.706, 16.402], [5.753, 10.493, 11.965], [1.67, 7.518, 12.394], [6.69, 4.342, 6.937], [7.545, 0.778, 5.312], [4.416, 7.71, 6.041], [2.776, 3.269, 6.316], [7.244, 10.143, 11.417], [5.593, 3.934, 8.079], [2.401, 5.958, 5.758], [9.656, 5.201, 7.588], [9.346, 6.672, 6.977], [9.318, 3.994, 11.29], [8.824, 0.057, 6.041], [3.856, 4.233, 12.103], [0.401, 7.956, 11.523], [0.836, 8.341, 10.004], [1.202, 10.078, 6.134], [2.55, 5.073, 8.214], [4.798, 6.534, 8.358], [9.866, 6.72, 11.404], [4.197, 4.376, 10.493], [6.364, 1.635, 6.069], [6.494, 3.405, 10.788], [6.475, 1.238, 7.652], [7.988, 3.686, 10.372], [3.366, 1.736, 6.423], [7.773, 1.135, 8.635], [0.888, 9.844, 7.724], [3.132, 7.116, 11.824], [8.456, 7.984, 7.302], [6.737, 3.186, 5.824], [3.455, 5.729, 12.574], [7.337, 0.042, 9.812], [1.851, 8.677, 5.54], [4.626, 3.376, 19.583], [4.592, 2.307, 23.262], [9.82, 2.476, 16.784], [8.331, 3.082, 19.628], [0.918, 8.732, 16.14], [2.841, 1.158, 23.686], [3.922, 1.564, 15.313], [9.851, 9.99, 19.921], [2.839, 10.224, 22.158], [6.344, 10.223, 22.157], [1.852, 1.234, 17.476], [4.592, 3.56, 21.68], [7.672, 4.07, 17.968], [6.344, 8.85, 23.627], [9.842, 8.849, 23.638], [8.103, 8.812, 21.675], [9.575, 7.774, 16.127], [2.84, 6.411, 23.687], [6.35, 9.907, 20.018], [4.592, 0.835, 21.871], [9.839, 4.969, 22.163], [8.091, 6.088, 21.867], [6.343, 1.158, 23.685], [2.81, 10.007, 19.995], [8.12, 8.594, 19.557], [4.591, 7.557, 23.259], [0.908, 8.469, 19.678], [1.084, 8.811, 21.675], [8.094, 3.562, 21.678], [4.501, 10.078, 18.168], [7.303, 8.904, 14.774], [6.333, 2.188, 19.771], [1.091, 0.838, 21.87], [2.838, 4.97, 22.165], [4.59, 6.085, 21.872], [1.176, 3.582, 19.607], [6.255, 4.765, 20.021], [6.343, 3.599, 23.633], [4.61, 2.015, 17.926], [8.094, 0.838, 21.867], [1.472, 4.396, 17.718], [4.644, 7.152, 17.944], [1.09, 3.56, 21.683], [2.837, 8.85, 23.627], [6.341, 6.41, 23.686], [8.094, 2.305, 23.26], [6.341, 4.971, 22.162], [6.269, 5.813, 18.2], [4.593, 8.81, 21.675], [7.575, 9.385, 17.731], [9.753, 7.443, 19.401], [6.334, 0.708, 18.345], [2.673, 7.449, 19.511], [1.946, 7.131, 16.706], [9.844, 4.534, 20.054], [8.093, 7.557, 23.258], [4.534, 4.684, 18.032], [9.837, 3.597, 23.637], [10.187, 0.72, 18.019], [2.922, 6.021, 18.089], [1.088, 7.558, 23.259], [2.848, 4.838, 20.007], [9.838, 6.406, 23.687], [9.842, 10.219, 22.16], [9.841, 1.154, 23.688], [1.089, 6.086, 21.871], [4.562, 8.567, 19.466], [6.551, 7.357, 19.503], [2.848, 2.256, 19.725], [8.026, 3.211, 16.205], [2.841, 3.6, 23.638], [1.091, 2.304, 23.265], [5.042, 2.468, 16.217], [5.581, 4.088, 15.738], [2.262, 1.306, 15.671], [0.956, 9.446, 17.953], [8.742, 6.694, 13.857], [7.395, 6.261, 16.534], [9.786, 4.833, 15.875], [6.135, 4.709, 14.152], [6.078, 6.425, 13.647], [1.85, 10.174, 15.176], [10.32, 2.141, 19.485], [7.328, 7.714, 13.502], [8.481, 0.552, 12.034], [3.165, 0.458, 12.387], [9.709, 10.251, 16.256], [1.479, 2.785, 15.197], [3.164, 0.801, 18.686], [7.744, 4.046, 14.388], [0.564, 3.7, 16.343], [8.849, 6.252, 15.555], [8.274, 1.299, 18.52], [8.336, 9.154, 16.146]]}, "structure_after_r2SCAN": {"cell_angstrom": [10.5, 10.5, 29.0], "elements": "O Si Si O O Si Si O O Si O O Si O O O O O Si O O O O O O O O O Si O O Si O O O Si Si O O O Si O O O Si O O Si O O Si Si Si O Si O O O O Si O O Si Si Si O Si Si O O O O Hf Hf O Hf Hf O O O Hf Hf O O O O O O O O O O Hf O O O Hf Hf Hf O O O O O O Hf O Hf O O O O O O O O O Hf Hf Hf O O O Hf O O O Hf O O Hf Hf Hf O O Hf O O Hf O O Hf O Hf Al O Ge O O O O Ge O O O Ge O O O O Al O Al Ge O Al", "tags": "1000101111101001001100001010101011101111000010000101110001101010001001101211121122121222121222211212211122211212112222212111111212112122221111221111111111111111111111", "positions_angstrom": [[10.179, 0.127, 10.005], [2.773, 7.508, 6.194], [5.548, 6.995, 6.998], [3.584, 1.217, 7.939], [2.227, 1.58, 10.162], [3.217, 6.475, 8.704], [9.367, 5.498, 10.541], [5.182, 3.99, 12.923], [3.933, 10.066, 10.055], [4.227, 9.99, 11.667], [8.343, 2.501, 9.298], [2.497, 7.604, 7.793], [2.151, 1.673, 11.786], [8.548, 8.969, 6.036], [0.393, 4.509, 6.772], [10.267, 9.302, 12.261], [6.854, 7.806, 7.51], [10.115, 5.268, 9.135], [3.597, 1.046, 9.486], [4.086, 8.431, 12.11], [9.142, 8.653, 8.606], [6.147, 5.694, 6.236], [2.276, 0.732, 5.806], [8.913, 0.657, 7.573], [2.717, 3.127, 12.241], [10.33, 0.14, 5.428], [0.596, 1.366, 12.187], [8.212, 4.478, 7.479], [10.012, 0.294, 11.62], [4.796, 1.503, 5.656], [7.82, 5.348, 10.029], [2.027, 4.667, 6.726], [3.009, 6.848, 10.243], [7.4, 8.669, 11.805], [4.805, 1.998, 9.896], [0.05, 9.358, 9.026], [5.286, 3.508, 9.675], [6.517, 2.239, 16.185], [5.718, 10.574, 11.957], [1.649, 7.581, 12.397], [6.69, 4.342, 6.937], [7.545, 0.778, 5.312], [4.416, 7.71, 6.041], [2.776, 3.269, 6.316], [7.204, 10.248, 11.383], [5.593, 3.934, 8.079], [2.401, 5.958, 5.758], [9.656, 5.201, 7.588], [9.346, 6.672, 6.977], [9.306, 4.006, 11.288], [8.824, 0.057, 6.041], [3.855, 4.285, 12.052], [0.37, 7.99, 11.528], [0.835, 8.362, 10.016], [1.202, 10.078, 6.134], [2.55, 5.073, 8.214], [4.798, 6.534, 8.358], [9.861, 6.734, 11.397], [4.206, 4.436, 10.446], [6.364, 1.635, 6.069], [6.501, 3.383, 10.755], [6.475, 1.238, 7.652], [7.989, 3.691, 10.351], [3.366, 1.736, 6.423], [7.773, 1.135, 8.635], [0.888, 9.844, 7.724], [3.105, 7.162, 11.814], [8.456, 7.984, 7.302], [6.737, 3.186, 5.824], [3.39, 5.758, 12.552], [7.303, 0.07, 9.786], [1.851, 8.677, 5.54], [4.58, 3.966, 19.399], [4.54, 2.954, 23.06], [10.002, 2.968, 16.542], [8.27, 3.739, 19.432], [0.829, 9.262, 15.93], [2.789, 1.806, 23.484], [3.878, 1.884, 15.189], [9.772, 10.624, 19.702], [2.787, 10.872, 21.957], [6.293, 10.87, 21.955], [1.803, 1.794, 17.302], [4.54, 4.207, 21.478], [7.634, 4.656, 17.724], [6.292, 9.497, 23.425], [9.79, 9.496, 23.436], [8.051, 9.459, 21.473], [9.512, 8.291, 15.956], [2.788, 7.058, 23.485], [6.32, 10.544, 19.827], [4.54, 1.482, 21.669], [9.788, 5.616, 21.961], [8.04, 6.735, 21.665], [6.291, 1.805, 23.483], [2.739, 10.634, 19.797], [8.065, 9.204, 19.381], [4.54, 8.205, 23.057], [0.86, 9.086, 19.48], [1.032, 9.459, 21.473], [8.042, 4.209, 21.476], [4.456, 10.674, 17.994], [7.225, 9.29, 14.592], [6.304, 2.778, 19.556], [1.039, 1.486, 21.668], [2.787, 5.618, 21.963], [4.539, 6.732, 21.67], [1.12, 4.168, 19.41], [6.285, 5.338, 19.831], [6.292, 4.247, 23.431], [4.514, 2.6, 17.759], [8.042, 1.486, 21.665], [1.484, 4.975, 17.536], [4.607, 7.76, 17.784], [1.039, 4.208, 21.481], [2.786, 9.498, 23.425], [6.29, 7.057, 23.484], [8.042, 2.952, 23.058], [6.29, 5.619, 21.96], [6.225, 6.43, 18.055], [4.541, 9.457, 21.473], [7.485, 9.98, 17.556], [9.7, 8.07, 19.216], [6.279, 1.308, 18.127], [2.611, 8.071, 19.3], [1.901, 7.704, 16.504], [9.789, 5.163, 19.844], [8.041, 8.205, 23.056], [4.515, 5.295, 17.902], [9.786, 4.245, 23.435], [10.171, 1.288, 17.797], [2.892, 6.622, 17.903], [1.036, 8.206, 23.058], [2.774, 5.462, 19.816], [9.787, 7.053, 23.485], [9.79, 10.867, 21.958], [9.79, 1.802, 23.486], [1.038, 6.733, 21.669], [4.519, 9.177, 19.282], [6.485, 7.978, 19.37], [2.792, 2.862, 19.556], [8.102, 3.513, 16.175], [2.79, 4.247, 23.436], [1.039, 2.952, 23.063], [4.896, 2.98, 16.009], [5.098, 4.646, 15.532], [2.196, 1.846, 15.486], [0.898, 10.004, 17.73], [8.654, 7.001, 13.787], [7.329, 6.931, 16.446], [9.754, 5.337, 15.808], [5.972, 5.052, 14.082], [5.962, 6.742, 13.546], [1.641, 10.771, 14.968], [10.221, 2.754, 19.275], [7.232, 7.986, 13.429], [8.459, 0.638, 11.994], [3.122, 0.476, 12.353], [9.565, 10.784, 16.101], [1.603, 3.412, 15.007], [3.123, 1.411, 18.499], [7.566, 4.451, 14.508], [0.629, 4.289, 16.135], [8.787, 6.721, 15.506], [8.218, 2.057, 18.08], [8.23, 9.641, 15.971]]}, "run_times": ["melt and quench of 2 cells with the learned potential PET-MAD, 64 runs (166 atoms): 2,075 to 5,449 s each on 4 vCPUs (AMD EPYC, Intel Xeon).", "r²SCAN relaxation, 128 runs (166 atoms): 101 to 726 s each on 16 vCPUs (AMD EPYC, Intel Xeon).", "HSE06 single point, 4 runs (166 atoms): 355 to 490 s each on 16 vCPUs (AMD EPYC)."]}